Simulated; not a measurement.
{"material": "amorphous SiO₂/largely crystalline HfO₂ with an oxide layer of 75% Sr and 25% Ga", "family": "dipole layers between amorphous silica and largely crystalline hafnia", "design": {"dopant": "Sr", "codopant": "Ga", "share": 25}, "added_cations_1e14_per_cm2": {"Ga": 1.81, "Sr": 5.44}, "method": "Learned potentials made this structure. NEP89 quenched the two films, and PET-MAD relaxed them, and then, with every mass set to 25 u, melted the middle of the stack at 5000 K, held it at 3200 K for 4.5 ps, cooled it to 1400 K in 9 ps and then to 100 K, and relaxed it. r²SCAN at 500 eV (PAW, Γ point, dipole correction) then relaxed it for up to 12 steps, towards 0.12 eV/Å. Atoms tagged 0 stayed where the potentials put them, and those tagged 2 moved as one body. The undoped stacks' and crystalline oxides' values were calculated beforehand in the DFT code, with the same PAW files. A threshold shift is the vacuum step of a blank, which is the same stack with a layer of HfO₂, less this stack's.", "check_against_measurements": "This method missed its check: for six elements, differences between mean shifts were 0.32 V off, where 0.25 was allowed and predicting no change gives 0.44. That supports a large change's direction, and not its size. The other quantities are unchecked. No measured shift was compared for Ga. Measured with Sr alone, in other stacks: the most negative of five caps of unknown dose (Kirsch et al., Applied Physics Letters, 2008), whose shifts were 0.25 to 0.6 V in size (Sivasubramani et al., VLSI Symposium 2007).", "limits": "There is no silicon channel, gate metal or fixed charge, and the layer was put at the interface by hand. The potentials have no explicit long-range electrostatics. PET-MAD's energies favour large dipoles more than r²SCAN's do, so it probably exaggerates differences between layers. The slab's free faces can set its gap. The melt's height is fixed by an assumed volume for each oxide, which the added thickness mostly repeats.", "note": "This is one small glass. Its step scatters from glass to glass by 0.6 to 1.2 V, depending on the layer, so only the mean of many is a prediction. A state's shares are as the DFT code divides it among the atoms, and another division would give other shares.", "zero_of_the_shifts": "The blank only adds HfO₂ to HfO₂, which should shift nothing, yet its vacuum step lies 0.26 ± 0.05 V from that of the stack with no layer, for an unknown cause. So the zero of these shifts is unsure by about that much, and those from the blank were mostly more negative than the measured ones.", "threshold_shift_of_all_cells_V": {"mean": -0.777, "standard_error": 0.074, "cells": 128, "mean_from_the_stack_with_no_layer": -0.512}, "r2SCAN": {"vacuum_step_hafnia_less_silica_eV": -0.958, "slab_gap_eV": 3.775, "highest_filled_state_shares": {"Si": 0.04, "O": 0.95, "Hf": 0.0, "Ga": 0.0, "Sr": 0.01}, "lowest_empty_state_shares": {"Si": 0.0, "O": 0.4, "Hf": 0.59, "Ga": 0.0, "Sr": 0.0}, "threshold_shift_V": -0.29, "largest_force_left_eV_per_angstrom": 0.21, "dopants": {"Ga": {"effective_coordination_number": 3.86, "oxygen_bond_angstrom": 1.847, "share_of_its_oxygens_on_Si": 0.29, "share_of_its_oxygens_on_Hf": 0.71}, "Sr": {"effective_coordination_number": 5.23, "oxygen_bond_angstrom": 2.531, "share_of_its_oxygens_on_Si": 0.5, "share_of_its_oxygens_on_Hf": 0.62}}, "Si_O_Si_bridges": 42, "oxygens_on_one_Si": 12, "O_O_bonds": 0}, "structure_from_the_learned_potentials": {"cell_angstrom": [10.5, 10.5, 29.0], "elements": "Si O O O O O O Si O Si O O Si O Si Si O O O O O O O Si O Si Si Si O Si O O Si O Si O O O Si Si O O O O O O Si Si O O O O O O Si Si O O O O O Si Si O O O O Si O Si O Si Hf O O Hf O O Hf Hf Hf O O Hf O O Hf O O O O O O Hf Hf O O Hf O O O O O O O O Hf O O Hf O O Hf Hf O O Hf O O O O O O Hf O Hf O O O Hf O O O Hf Hf Hf Hf O O O O O Hf Hf O Ga Sr O Sr Sr O O Sr O O Sr O Ga Sr O O", "tags": "11101010101011101001100101010110001111101001011000011100110100110100000121111222111222112121221211121112111222122122121122212111121221212121222211111111111111111", "positions_angstrom": [[8.538, 7.855, 13.487], [1.312, 8.211, 9.786], [8.719, 10.38, 16.296], [4.388, 4.452, 6.156], [1.163, 5.169, 13.53], [7.135, 4.186, 6.089], [2.163, 0.55, 11.093], [8.097, 5.47, 6.465], [7.142, 7.811, 14.337], [2.338, 1.19, 5.901], [6.47, 1.454, 9.876], [5.652, 2.505, 7.534], [5.256, 8.288, 9.642], [7.524, 6.428, 10.088], [9.421, 2.415, 12.789], [0.326, 8.301, 8.526], [4.559, 0.776, 11.812], [5.387, 7.601, 8.134], [7.51, 8.94, 7.067], [6.153, 0.794, 13.704], [2.505, 3.133, 12.138], [2.685, 3.723, 7.869], [7.8, 0.941, 7.658], [1.571, 2.075, 11.35], [9.202, 10.196, 5.512], [7.078, 2.538, 10.931], [0.176, 9.542, 5.843], [10.272, 5.46, 12.808], [9.549, 5.746, 5.764], [3.66, 0.481, 10.486], [8.197, 8.167, 11.894], [5.148, 8.707, 5.872], [6.307, 1.23, 8.306], [0.181, 9.492, 7.458], [1.464, 6.879, 10.795], [9.529, 9.016, 13.976], [9.33, 8.281, 9.318], [4.961, 7.271, 10.819], [7.394, 5.119, 9.187], [5.132, 10.328, 6.128], [9.247, 6.397, 13.691], [1.743, 5.409, 5.928], [5.978, 4.854, 8.37], [9.453, 4.036, 12.674], [0.517, 6.892, 7.736], [3.629, 1.736, 9.403], [2.711, 7.243, 13.578], [0.481, 6.482, 6.162], [0.49, 7.967, 5.376], [2.345, 2.781, 5.443], [3.814, 0.568, 5.583], [6.78, 8.923, 9.932], [0.015, 6.295, 11.408], [0.258, 1.761, 12.198], [2.765, 4.144, 6.298], [6.256, 7.944, 6.804], [7.576, 3.842, 10.137], [4.219, 9.577, 9.898], [8.501, 5.274, 8.04], [5.875, 2.968, 11.949], [6.557, 0.323, 5.466], [7.849, 10.387, 6.396], [5.174, 1.811, 12.954], [2.221, 7.542, 12.086], [1.267, 0.123, 5.271], [1.208, 2.575, 9.8], [5.297, 0.058, 7.754], [2.272, 2.344, 8.614], [1.971, 1.234, 7.484], [5.749, 4.013, 6.98], [7.004, 6.656, 6.185], [8.077, 7.958, 10.275], [10.054, 2.2, 23.294], [6.903, 5.73, 17.471], [4.186, 8.851, 19.136], [3.002, 7.358, 18.374], [5.052, 3.548, 18.788], [3.657, 3.949, 23.72], [2.214, 7.448, 22.198], [4.805, 5.697, 23.286], [2.68, 3.953, 14.185], [1.612, 7.609, 14.73], [4.992, 0.746, 19.28], [10.053, 5.699, 23.302], [6.054, 5.698, 21.702], [6.096, 0.447, 23.668], [0.781, 2.213, 19.531], [2.109, 3.876, 19.988], [8.905, 7.451, 23.729], [10.059, 3.744, 19.547], [8.908, 0.456, 23.728], [2.076, 0.409, 20.03], [8.906, 3.948, 23.724], [4.803, 9.195, 23.292], [2.6, 9.12, 15.592], [0.804, 9.193, 21.717], [7.415, 1.971, 17.907], [6.332, 2.25, 19.563], [7.308, 4.014, 20.044], [0.848, 3.951, 23.667], [6.92, 7.442, 19.963], [9.542, 8.974, 18.62], [6.948, 9.514, 17.847], [3.332, 9.196, 21.904], [3.662, 7.702, 16.582], [3.768, 8.52, 13.989], [0.634, 9.337, 19.629], [8.584, 2.201, 21.905], [0.848, 0.45, 23.667], [7.47, 7.45, 22.195], [9.22, 1.777, 14.26], [3.656, 7.448, 23.719], [10.055, 9.199, 23.304], [6.254, 5.614, 19.309], [8.583, 9.202, 21.918], [3.328, 5.698, 21.903], [8.711, 0.338, 18.244], [0.811, 2.198, 21.711], [2.367, 2.105, 17.934], [7.383, 0.403, 20.082], [0.802, 5.702, 21.715], [3.335, 2.197, 21.91], [6.097, 3.954, 23.667], [3.297, 4.121, 18.023], [3.657, 0.446, 23.723], [6.092, 9.293, 19.572], [3.84, 0.069, 16.462], [4.318, 5.941, 18.856], [1.877, 5.636, 18.025], [7.471, 0.451, 22.2], [1.619, 7.464, 20.004], [8.582, 5.701, 21.914], [6.096, 7.444, 23.663], [0.53, 5.513, 19.555], [7.468, 3.951, 22.195], [3.354, 0.199, 18.378], [4.803, 2.198, 23.299], [9.672, 6.108, 18.362], [6.057, 2.204, 21.716], [1.332, 3.107, 15.32], [0.847, 7.45, 23.676], [6.057, 9.194, 21.71], [2.219, 3.947, 22.194], [2.22, 0.447, 22.196], [1.068, 0.115, 15.448], [1.148, 1.719, 16.382], [4.177, 4.993, 10.985], [1.86, 9.22, 17.909], [5.719, 9.075, 12.573], [8.505, 7.717, 16.894], [3.68, 4.384, 16.132], [10.064, 0.601, 19.846], [8.814, 3.985, 17.487], [4.283, 2.65, 13.989], [8.251, 1.885, 11.778], [5.286, 6.284, 15.508], [2.266, 5.727, 10.105], [9.745, 0.091, 14.811], [6.249, 0.654, 16.016], [3.636, 5.864, 13.679], [10.277, 1.807, 17.635]]}, "structure_after_r2SCAN": {"cell_angstrom": [10.5, 10.5, 29.0], "elements": "Si O O O O O O Si O Si O O Si O Si Si O O O O O O O Si O Si Si Si O Si O O Si O Si O O O Si Si O O O O O O Si Si O O O O O O Si Si O O O O O Si Si O O O O Si O Si O Si Hf O O Hf O O Hf Hf Hf O O Hf O O Hf O O O O O O Hf Hf O O Hf O O O O O O O O Hf O O Hf O O Hf Hf O O Hf O O O O O O Hf O Hf O O O Hf O O O Hf Hf Hf Hf O O O O O Hf Hf O Ga Sr O Sr Sr O O Sr O O Sr O Ga Sr O O", "tags": "11101010101011101001100101010110001111101001011000011100110100110100000121111222111222112121221211121112111222122122121122212111121221212121222211111111111111111", "positions_angstrom": [[8.86, 8.131, 13.315], [1.278, 8.222, 9.804], [9.546, 10.05, 16.046], [4.388, 4.452, 6.156], [1.231, 5.168, 13.547], [7.135, 4.186, 6.089], [2.159, 0.608, 11.136], [8.097, 5.47, 6.465], [7.558, 8.305, 14.28], [2.338, 1.19, 5.901], [6.535, 1.483, 9.874], [5.652, 2.505, 7.534], [5.216, 8.292, 9.626], [7.49, 6.465, 10.039], [9.461, 2.507, 12.86], [0.326, 8.301, 8.526], [4.609, 0.715, 11.731], [5.387, 7.601, 8.134], [7.51, 8.94, 7.067], [6.28, 0.839, 13.554], [2.593, 3.252, 12.003], [2.685, 3.723, 7.869], [7.8, 0.941, 7.658], [1.618, 2.166, 11.322], [9.202, 10.196, 5.512], [7.093, 2.572, 10.953], [0.176, 9.542, 5.843], [10.349, 5.517, 12.844], [9.549, 5.746, 5.764], [3.626, 0.455, 10.47], [8.284, 8.182, 11.772], [5.148, 8.707, 5.872], [6.307, 1.23, 8.306], [0.181, 9.492, 7.458], [1.47, 6.838, 10.732], [9.977, 9.282, 13.377], [9.305, 8.284, 9.229], [4.961, 7.281, 10.809], [7.392, 5.133, 9.181], [5.132, 10.328, 6.128], [9.453, 6.631, 13.691], [1.743, 5.409, 5.928], [5.978, 4.854, 8.37], [9.406, 4.142, 12.898], [0.517, 6.892, 7.736], [3.618, 1.724, 9.4], [2.918, 7.202, 13.441], [0.481, 6.482, 6.162], [0.49, 7.967, 5.376], [2.345, 2.781, 5.443], [3.814, 0.568, 5.583], [6.746, 8.949, 9.903], [0.05, 6.197, 11.364], [0.326, 1.962, 12.232], [2.765, 4.144, 6.298], [6.256, 7.944, 6.804], [7.574, 3.895, 10.176], [4.142, 9.555, 9.832], [8.501, 5.274, 8.04], [5.844, 2.978, 11.93], [6.557, 0.323, 5.466], [7.849, 10.387, 6.396], [5.173, 1.755, 12.886], [2.229, 7.455, 12.028], [1.267, 0.123, 5.271], [1.189, 2.582, 9.774], [5.297, 0.058, 7.754], [2.272, 2.344, 8.614], [1.971, 1.234, 7.484], [5.749, 4.013, 6.98], [7.004, 6.656, 6.185], [8.063, 7.983, 10.179], [10.762, 2.013, 22.958], [7.58, 5.526, 17.056], [4.883, 8.676, 18.767], [3.69, 7.182, 18.018], [5.782, 3.375, 18.408], [4.364, 3.762, 23.384], [2.921, 7.26, 21.863], [5.512, 5.51, 22.951], [2.854, 3.998, 14.094], [1.955, 7.584, 14.708], [5.722, 0.567, 18.967], [10.76, 5.512, 22.966], [6.762, 5.511, 21.366], [6.804, 0.26, 23.332], [1.473, 2.003, 19.222], [2.823, 3.681, 19.653], [9.612, 7.263, 23.393], [10.78, 3.539, 19.129], [9.615, 0.269, 23.393], [2.803, 0.236, 19.699], [9.613, 3.761, 23.388], [5.511, 9.008, 22.956], [3.13, 9.084, 15.39], [1.511, 9.006, 21.381], [8.164, 1.742, 17.557], [7.076, 2.074, 19.187], [8.014, 3.827, 19.713], [1.555, 3.764, 23.331], [7.614, 7.232, 19.617], [10.253, 8.734, 18.374], [7.685, 9.277, 17.562], [4.039, 9.009, 21.569], [4.281, 7.554, 16.208], [4.013, 8.465, 13.662], [1.356, 9.149, 19.318], [9.291, 2.014, 21.569], [1.555, 0.262, 23.331], [8.177, 7.262, 21.859], [9.389, 1.742, 14.296], [4.364, 7.26, 23.383], [10.762, 9.012, 22.968], [6.991, 5.408, 18.906], [9.29, 9.014, 21.582], [4.036, 5.511, 21.568], [9.434, 0.102, 17.987], [1.518, 2.011, 21.375], [3.083, 1.941, 17.6], [8.094, 0.209, 19.754], [1.51, 5.515, 21.379], [4.042, 2.009, 21.574], [6.805, 3.767, 23.331], [3.975, 3.964, 17.771], [4.364, 0.258, 23.387], [6.787, 9.092, 19.254], [4.535, -0.109, 16.157], [5.039, 5.779, 18.451], [2.549, 5.476, 17.729], [8.178, 0.264, 21.865], [2.336, 7.29, 19.669], [9.289, 5.514, 21.578], [6.804, 7.257, 23.327], [1.187, 5.331, 19.21], [8.175, 3.764, 21.859], [4.092, 0.04, 18.075], [5.51, 2.011, 22.964], [10.327, 5.883, 18.022], [6.764, 2.017, 21.381], [1.532, 3.236, 15.374], [1.554, 7.263, 23.341], [6.765, 9.007, 21.374], [2.926, 3.76, 21.858], [2.927, 0.26, 21.86], [1.72, 0.175, 15.026], [1.834, 1.652, 16.121], [4.192, 4.986, 10.786], [2.534, 9.088, 17.557], [5.946, 9.147, 12.441], [9.243, 7.49, 16.59], [4.157, 4.289, 15.844], [10.767, 0.389, 19.596], [9.662, 3.708, 16.908], [4.137, 2.423, 13.888], [8.298, 2.005, 11.831], [5.811, 6.054, 15.229], [2.269, 5.747, 9.953], [10.365, 0.106, 14.538], [7.11, 0.186, 15.612], [3.814, 5.806, 13.491], [10.992, 1.492, 17.386]]}, "run_times": ["melt and quench of 2 cells with the learned potential PET-MAD, 64 runs (161 atoms): 2,079 to 7,228 s each on 4 vCPUs (AMD EPYC, Intel Xeon).", "r²SCAN relaxation, 128 runs (161 atoms): 100 to 903 s each on 16 vCPUs (AMD EPYC, Intel Xeon).", "HSE06 single point, 4 runs (161 atoms): 386 to 603 s each on 16 vCPUs (AMD EPYC)."]}